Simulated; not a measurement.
{"formula": "Na2CdSiS4", "space_group": "I-4", "property": "refractive index and optical absorption", "method": {"name": "r²SCAN by independent particles, moved to HSE06's gap, without excitons, local fields, phonons or spin–orbit coupling", "program": "dft", "known_error": "In our tests on 54 crystals with direct gaps over 1.2 eV, it missed the refractive index measured below the gap by 3% on average, while Abbe numbers were about a quarter too high, and absorption near the edge was often only half the measured."}, "notes": ["The onsets share the error of HSE06's gap. In our tests on 150 semiconductors to which it gave 1 to 4 eV, HSE06 missed the measured gap by 0.3 eV on average, and was up to about 1 eV too narrow in ionic ones.", "The remaining notes are on the crystal's structure and ground state.", "The gap in r²SCAN is typically 20 to 30% too narrow, by our tests."], "structure": {"cell": {"a": 6.318, "c": 9.661}, "sites": [["Na", "2a", 0, 0, 0], ["Na", "2c", 0, 0.5, 0.25], ["Cd", "2b", 0, 0, 0.5], ["Si", "2d", 0, 0.5, 0.75], ["S", "8g", 0.1919, 0.2868, 0.6338]], "relaxed_in": "r²SCAN", "starting_structure": "a calculated one from the Open Quantum Materials Database"}, "values": {"refractive_index_at_long_wavelengths": 2.03, "electronic_permittivity": 4.14, "refractive_index_at_589_nm": 2.11, "refractive_index_at_589_nm_by_polarisation": {"across c": 2.12, "along c": 2.09}, "birefringence_at_long_wavelengths": 0.028, "birefringence_at_589_nm": 0.026, "abbe_number": 20, "onset_of_direct_absorption_at_1_per_μm_eV": 4.16, "onset_above_band_gap_eV": 0.35, "onset_of_direct_absorption_at_10_per_μm_eV": 4.82, "direct_absorption_at_589_nm_per_μm": 0, "efficiency_of_an_ideal_solar_cell_0.5_μm_thick_by_direct_absorption_percent": 0.0}, "ground_state": {"method": "r²SCAN", "program": "dft", "energy_above_hull_meV_per_atom": 20, "magnetic_order": "none"}, "notes_on_the_results": {"notes": ["Every transition is moved up by 0.53 eV, which makes the least direct gap 4.07 eV, as in HSE06. The band gap in HSE06 is 3.80 eV, and without phonons nothing is absorbed between the two.", "The transition across r²SCAN's least direct gap, at Γ, is allowed: its Kane energy 2|p|²/m is 2.89 eV, as a mean over polarisations (0.00 across c and 8.7 along c).", "Some polarisation reaches 1 per μm at 4.08 eV, and at 4.28 eV all of them do, a spread of 0.20 eV. By axis, it is first reached at 4.28 eV across c and 4.08 eV along c.", "Up to 11 eV, the mean ε₂, smoothed by 0.1 eV, has 5 peaks, of which the lowest in energy and the most prominent are 5.6 at 5.3 eV, 5.8 at 5.9 eV, 6.1 at 6.4 eV and 7.0 at 8.3 eV."]}, "run_times": {"this_property": ["HSE06 single point with band energies (8 atoms, 3×3×3 k-mesh, bands at 4 k-points): 8 s on 16 vCPUs (AMD EPYC).", "r²SCAN single point with independent-particle optics (8 atoms, 5×5×5 k-mesh, 69 bands, k·p interpolation between the k-points): 21 s on 4 vCPUs (AMD EPYC).", "r²SCAN single point with independent-particle optics (8 atoms, 5×5×5 k-mesh, 1 k-point for the optics, 19 empty bands): 8 s on 4 vCPUs (AMD EPYC).", "Together these used 4.1 vCPU-minutes."]}}